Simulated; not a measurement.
{"material": "amorphous SiO₂/largely crystalline HfO₂ with an oxide layer of 75% U and 25% Al", "family": "dipole layers between amorphous silica and largely crystalline hafnia", "design": {"dopant": "U", "codopant": "Al", "share": 25}, "added_cations_1e14_per_cm2": {"Al": 1.81, "U": 5.44}, "method": "Learned potentials made this structure. NEP89 quenched the two films, and PET-MAD relaxed them, and then, with every mass set to 25 u, melted the middle of the stack at 5000 K, held it at 3200 K for 4.5 ps, cooled it to 1400 K in 9 ps and then to 100 K, and relaxed it. r²SCAN at 500 eV (PAW, Γ point, dipole correction) then relaxed it for up to 12 steps, towards 0.12 eV/Å. Atoms tagged 0 stayed where the potentials put them, and those tagged 2 moved as one body. The undoped stacks' and crystalline oxides' values were calculated beforehand in the DFT code, with the same PAW files. A threshold shift is the vacuum step of a blank, which is the same stack with a layer of HfO₂, less this stack's.", "check_against_measurements": "This method missed its check: for six elements, differences between mean shifts were 0.32 V off, where 0.25 was allowed and predicting no change gives 0.44. That supports a large change's direction, and not its size. The other quantities are unchecked. Measured with Al alone, in other stacks: +40 mV for each 10¹⁴/cm² (Suarez-Segovia et al., IEEE Electron Device Letters), and +0.12 V for 0.56 nm of its oxide (Zheng et al., IEEE Transactions on Electron Devices, 2022). No measured shift was compared for U.", "limits": "There is no silicon channel, gate metal or fixed charge, and the layer was put at the interface by hand. The potentials have no explicit long-range electrostatics. PET-MAD's energies favour large dipoles more than r²SCAN's do, so it probably exaggerates differences between layers. The slab's free faces can set its gap. The melt's height is fixed by an assumed volume for each oxide, which the added thickness mostly repeats.", "note": "This is one small glass. Its step scatters from glass to glass by 0.6 to 1.2 V, depending on the layer, so only the mean of many is a prediction. A state's shares are as the DFT code divides it among the atoms, and another division would give other shares.", "zero_of_the_shifts": "The blank only adds HfO₂ to HfO₂, which should shift nothing, yet its vacuum step lies 0.26 ± 0.05 V from that of the stack with no layer, for an unknown cause. So the zero of these shifts is unsure by about that much, and those from the blank were mostly more negative than the measured ones. This layer's mean shift is negative from the blank and positive from the stack with no layer, so the calculation doesn't show which way it moves a threshold.", "threshold_shift_of_all_cells_V": {"mean": -0.113, "standard_error": 0.063, "cells": 118, "mean_from_the_stack_with_no_layer": 0.161}, "r2SCAN": {"vacuum_step_hafnia_less_silica_eV": -1.593, "slab_gap_eV": 1.021, "highest_filled_state_shares": {"Si": 0.0, "O": 0.95, "Hf": 0.04, "U": 0.0, "Al": 0.0}, "lowest_empty_state_shares": {"Si": 0.0, "O": 0.1, "Hf": 0.0, "U": 0.89, "Al": 0.0}, "threshold_shift_V": -0.202, "largest_force_left_eV_per_angstrom": 0.095, "dopants": {"Al": {"effective_coordination_number": 3.9, "oxygen_bond_angstrom": 1.774, "share_of_its_oxygens_on_Si": 0.5, "share_of_its_oxygens_on_Hf": 0.5}, "U": {"effective_coordination_number": 3.25, "oxygen_bond_angstrom": 1.911, "share_of_its_oxygens_on_Si": 0.12, "share_of_its_oxygens_on_Hf": 0.6}}, "Si_O_Si_bridges": 44, "oxygens_on_one_Si": 8, "O_O_bonds": 0}, "structure_from_the_learned_potentials": {"cell_angstrom": [10.5, 10.5, 30.0], "elements": "Si O O Si O O Si O O O O O O O O O O O Si Si O Si O O O O Si Si O O Si O O Si Si O Si O Si Si O O O O Si Si O O O O O O O Si Si O O O Si Si Si O O Si O O O Si O O O Si O O O O Hf O O O O Hf O O O O Hf O O O O O O Hf O Hf O O Hf O O O O Hf Hf Hf Hf Hf O Hf Hf Hf Hf O Hf Hf Hf O Hf O O O O Hf O Hf O O O O O O O O O O Hf O O Hf O Hf O O O O O O O O O U U O O O O O U O O O Al O U U O Al O O U O O", "tags": "00100110100011011001000010011011101100100111100001101101110010010111010111121121111211222212122221221222112121112122112211122111221212221122211211111111111111111111111111111", "positions_angstrom": [[9.808, 4.388, 5.973], [6.827, 3.411, 7.767], [0.509, 10.327, 13.674], [0.954, 9.727, 6.42], [6.502, 7.398, 5.424], [4.995, 6.749, 9.78], [2.909, 4.448, 9.076], [2.878, 5.903, 8.329], [8.669, 7.559, 9.708], [0.759, 0.532, 5.435], [5.803, 4.938, 5.976], [9.678, 7.114, 7.428], [4.807, 5.622, 12.206], [4.766, 9.835, 10.497], [9.866, 4.404, 7.588], [3.127, 8.43, 9.116], [8.717, 9.07, 11.728], [4.779, 7.23, 7.261], [6.358, 0.833, 6.408], [8.549, 0.07, 11.1], [8.28, 4.0, 5.579], [10.03, 7.358, 5.865], [0.396, 3.266, 5.48], [7.738, 0.859, 7.307], [6.206, 4.519, 10.136], [0.888, 8.255, 5.739], [6.811, 3.658, 6.17], [8.455, 7.508, 11.296], [2.336, 10.142, 11.239], [4.859, 0.7, 7.124], [0.011, 4.074, 9.025], [1.446, 5.72, 12.577], [7.024, 0.422, 11.575], [3.263, 0.778, 7.559], [5.812, 3.415, 9.017], [2.926, 4.704, 10.638], [3.914, 7.117, 8.604], [10.159, 9.804, 7.442], [6.383, 1.816, 12.108], [6.037, 6.415, 6.619], [4.265, 3.652, 8.586], [9.872, 3.99, 12.246], [5.903, 1.826, 9.488], [1.543, 3.629, 8.732], [7.017, 1.336, 15.0], [0.844, 1.93, 6.285], [7.196, 6.24, 7.778], [6.655, 10.052, 5.427], [10.175, 5.834, 5.298], [9.454, 1.263, 11.778], [0.153, 5.324, 10.096], [2.39, 1.992, 6.848], [3.16, 7.695, 11.591], [4.699, 0.914, 10.122], [7.415, 8.677, 5.822], [2.72, 2.724, 14.536], [9.515, 3.057, 9.839], [3.385, 1.062, 9.16], [9.21, 0.554, 7.954], [8.287, 7.394, 8.196], [9.104, 2.824, 11.401], [6.299, 2.237, 5.564], [8.869, 8.301, 5.177], [3.323, 8.976, 10.662], [10.222, 1.77, 7.485], [7.036, 6.771, 11.48], [7.493, 2.938, 11.683], [5.76, 5.89, 10.944], [7.6, 8.695, 7.464], [8.882, 0.196, 9.517], [2.43, 9.941, 7.088], [0.067, 5.381, 11.717], [3.852, 0.761, 16.373], [7.186, 6.5, 14.39], [0.904, 5.229, 19.029], [6.261, 8.982, 24.812], [0.996, 2.99, 16.025], [1.337, 7.687, 19.036], [2.763, 8.984, 24.814], [2.956, 0.536, 18.946], [6.198, 5.314, 21.106], [4.6, 6.529, 16.898], [6.242, 0.122, 21.136], [4.508, 6.579, 22.809], [9.003, 7.09, 17.484], [8.808, 9.548, 16.552], [4.506, 2.581, 24.385], [9.759, 6.543, 24.77], [1.01, 9.303, 23.0], [2.76, 3.729, 24.823], [4.041, 8.379, 20.272], [6.257, 1.288, 24.756], [1.622, 2.283, 11.96], [2.76, 10.418, 23.28], [1.002, 1.333, 22.8], [6.262, 10.419, 23.283], [4.506, 1.328, 22.8], [6.273, 2.212, 16.193], [9.761, 10.423, 23.286], [9.761, 8.986, 24.818], [8.308, 4.939, 19.09], [4.511, 9.301, 22.994], [8.01, 1.332, 22.804], [4.511, 7.835, 24.39], [1.197, 0.785, 20.42], [8.06, 0.612, 20.384], [1.007, 2.581, 24.39], [9.986, 3.655, 19.289], [6.254, 3.73, 24.813], [0.853, 6.484, 20.673], [5.302, 9.836, 16.697], [4.077, 2.765, 15.967], [8.012, 7.835, 24.391], [4.902, 4.634, 16.198], [6.258, 5.169, 23.289], [2.758, 5.17, 23.296], [4.516, 6.564, 20.633], [9.612, 7.633, 20.227], [1.01, 7.837, 24.395], [9.758, 1.29, 24.761], [7.986, 4.582, 16.293], [2.796, 0.034, 21.284], [0.572, 10.425, 18.65], [9.76, 5.173, 23.297], [8.013, 6.581, 22.808], [2.237, 10.228, 17.272], [9.866, 0.136, 21.153], [6.379, 6.019, 17.796], [8.01, 4.055, 23.003], [8.014, 9.304, 22.998], [2.72, 5.764, 21.143], [2.76, 6.542, 24.766], [8.4, 2.323, 19.47], [2.756, 1.288, 24.751], [1.009, 4.056, 23.008], [6.263, 6.539, 24.761], [9.976, 8.782, 18.411], [3.783, 6.133, 18.706], [4.505, 4.052, 22.998], [8.008, 2.583, 24.39], [9.757, 3.732, 24.822], [4.493, 10.245, 20.127], [10.154, 3.216, 17.397], [1.006, 6.584, 22.812], [0.996, 0.974, 16.038], [9.601, 6.647, 12.062], [5.683, 10.366, 18.496], [2.554, 3.239, 17.113], [6.533, 10.322, 15.179], [2.17, 7.977, 14.236], [5.593, 3.254, 18.703], [1.106, 6.671, 14.784], [7.907, 6.404, 20.478], [9.682, 7.688, 14.778], [8.39, 9.721, 19.081], [0.893, 2.65, 20.18], [9.778, 5.21, 21.136], [0.384, 4.954, 15.203], [7.907, 6.89, 15.953], [8.634, 1.337, 14.892], [6.51, 7.662, 20.306], [4.758, 1.719, 11.623], [3.13, 5.969, 11.793], [2.462, 6.234, 16.486], [9.938, 10.026, 15.146], [6.859, 3.9, 17.619], [5.958, 7.916, 16.26], [2.058, 6.276, 18.198], [3.568, 10.437, 13.76], [0.775, 8.842, 16.564], [2.527, 1.045, 12.842], [6.23, 1.975, 13.706], [3.632, 8.692, 17.058]]}, "structure_after_r2SCAN": {"cell_angstrom": [10.5, 10.5, 30.0], "elements": "Si O O Si O O Si O O O O O O O O O O O Si Si O Si O O O O Si Si O O Si O O Si Si O Si O Si Si O O O O Si Si O O O O O O O Si Si O O O Si Si Si O O Si O O O Si O O O Si O O O O Hf O O O O Hf O O O O Hf O O O O O O Hf O Hf O O Hf O O O O Hf Hf Hf Hf Hf O Hf Hf Hf Hf O Hf Hf Hf O Hf O O O O Hf O Hf O O O O O O O O O O Hf O O Hf O Hf O O O O O O O O O U U O O O O O U O O O Al O U U O Al O O U O O", "tags": "00100110100011011001000010011011101100100111100001101101110010010111010111121121111211222212122221221222112121112122112211122111221212221122211211111111111111111111111111111", "positions_angstrom": [[9.808, 4.388, 5.973], [6.827, 3.411, 7.767], [0.59, 10.139, 13.857], [0.954, 9.727, 6.42], [6.502, 7.398, 5.424], [4.98, 6.742, 9.794], [2.906, 4.448, 9.077], [2.878, 5.903, 8.329], [8.655, 7.53, 9.713], [0.759, 0.532, 5.435], [5.803, 4.938, 5.976], [9.678, 7.114, 7.428], [4.779, 5.627, 12.223], [4.753, 9.816, 10.499], [9.866, 4.404, 7.588], [3.117, 8.423, 9.112], [8.751, 9.032, 11.735], [4.779, 7.23, 7.261], [6.358, 0.833, 6.408], [8.581, 0.023, 11.089], [8.28, 4.0, 5.579], [10.03, 7.358, 5.865], [0.396, 3.266, 5.48], [7.738, 0.859, 7.307], [6.205, 4.51, 10.16], [0.888, 8.255, 5.739], [6.811, 3.658, 6.17], [8.45, 7.475, 11.3], [2.322, 10.127, 11.223], [4.859, 0.7, 7.124], [0.006, 4.061, 9.03], [1.429, 5.661, 12.641], [7.04, 0.349, 11.515], [3.263, 0.778, 7.559], [5.811, 3.415, 9.023], [2.915, 4.71, 10.641], [3.914, 7.117, 8.604], [10.159, 9.804, 7.442], [6.416, 1.71, 12.127], [6.037, 6.415, 6.619], [4.265, 3.652, 8.586], [9.864, 3.945, 12.268], [5.893, 1.83, 9.506], [1.541, 3.621, 8.741], [7.07, 1.014, 15.02], [0.844, 1.93, 6.285], [7.196, 6.24, 7.778], [6.655, 10.052, 5.427], [10.175, 5.834, 5.298], [9.463, 1.222, 11.79], [0.154, 5.293, 10.124], [2.39, 1.992, 6.848], [3.111, 7.69, 11.596], [4.701, 0.9, 10.128], [7.415, 8.677, 5.822], [2.684, 2.454, 14.723], [9.507, 3.039, 9.849], [3.388, 1.051, 9.167], [9.21, 0.554, 7.954], [8.287, 7.394, 8.196], [9.104, 2.784, 11.41], [6.299, 2.237, 5.564], [8.869, 8.301, 5.177], [3.312, 8.958, 10.653], [10.222, 1.77, 7.485], [7.014, 6.772, 11.502], [7.491, 2.874, 11.727], [5.745, 5.882, 10.961], [7.6, 8.695, 7.464], [8.903, 0.172, 9.513], [2.43, 9.941, 7.088], [0.053, 5.341, 11.745], [3.917, 0.428, 16.519], [7.274, 6.194, 14.455], [1.114, 4.702, 19.194], [6.48, 8.378, 24.98], [0.995, 2.68, 16.207], [1.537, 7.156, 19.2], [2.981, 8.38, 24.982], [3.124, 0.076, 19.128], [6.424, 4.768, 21.276], [4.723, 6.208, 16.968], [6.447, -0.487, 21.296], [4.726, 5.975, 22.978], [9.19, 6.677, 17.504], [8.929, 9.225, 16.7], [4.724, 1.977, 24.554], [9.978, 5.939, 24.939], [1.228, 8.7, 23.169], [2.978, 3.126, 24.992], [4.31, 7.842, 20.451], [6.475, 0.684, 24.925], [1.601, 2.2, 12.078], [2.978, 9.815, 23.449], [1.22, 0.729, 22.969], [6.48, 9.815, 23.452], [4.724, 0.724, 22.968], [6.318, 1.847, 16.249], [9.979, 9.819, 23.455], [9.98, 8.382, 24.987], [8.412, 4.43, 19.204], [4.729, 8.698, 23.163], [8.228, 0.728, 22.973], [4.73, 7.231, 24.559], [1.403, 0.256, 20.611], [8.289, 0.057, 20.641], [1.225, 1.977, 24.559], [10.136, 3.127, 19.512], [6.473, 3.126, 24.982], [1.075, 5.941, 20.817], [5.414, 9.509, 16.771], [4.077, 2.44, 16.119], [8.231, 7.231, 24.56], [4.984, 4.272, 16.271], [6.476, 4.566, 23.458], [2.977, 4.566, 23.464], [4.72, 6.012, 20.774], [9.785, 7.063, 20.367], [1.229, 7.233, 24.564], [9.976, 0.687, 24.93], [8.112, 4.228, 16.179], [2.987, -0.579, 21.44], [0.761, 9.884, 18.839], [9.978, 4.569, 23.465], [8.231, 5.977, 22.977], [2.369, 9.844, 17.436], [10.1, -0.479, 21.34], [6.599, 5.648, 17.677], [8.229, 3.451, 23.172], [8.232, 8.7, 23.167], [2.936, 5.214, 21.271], [2.978, 5.938, 24.935], [8.664, 1.778, 19.81], [2.974, 0.684, 24.92], [1.227, 3.453, 23.177], [6.481, 5.936, 24.93], [10.132, 8.28, 18.584], [4.017, 5.694, 18.795], [4.723, 3.448, 23.167], [8.226, 1.98, 24.559], [9.975, 3.128, 24.991], [4.691, 9.73, 20.28], [10.128, 2.847, 17.562], [1.224, 5.98, 22.981], [1.012, 0.646, 16.298], [9.572, 6.594, 12.063], [5.806, 9.913, 18.597], [2.564, 2.93, 17.278], [6.606, 9.997, 15.203], [2.391, 7.635, 14.396], [5.807, 2.998, 18.72], [1.228, 6.424, 14.954], [8.128, 5.828, 20.695], [9.801, 7.425, 14.828], [8.58, 9.199, 19.274], [1.086, 2.118, 20.313], [9.96, 4.642, 21.273], [0.433, 4.763, 15.421], [8.043, 6.554, 15.997], [8.701, 1.019, 15.013], [6.729, 7.015, 20.27], [4.782, 1.658, 11.662], [3.1, 5.968, 11.802], [2.602, 5.876, 16.617], [10.039, 9.752, 15.314], [7.035, 3.563, 17.551], [6.088, 7.6, 16.323], [2.263, 5.745, 18.35], [3.613, 10.325, 13.752], [0.911, 8.444, 16.628], [2.541, 0.938, 12.879], [6.339, 1.716, 13.74], [3.763, 8.33, 17.161]]}, "run_times": ["melt and quench of 2 cells with the learned potential PET-MAD, 64 runs (173 atoms): 2,999 to 6,741 s each on 4 vCPUs (AMD EPYC, Intel Xeon).", "r²SCAN relaxation, 126 runs (173 atoms): 633 to 6,068 s each on 16 vCPUs (AMD EPYC, Intel Xeon).", "HSE06 single point, 4 runs (173 atoms): 687 to 966 s each on 16 vCPUs (AMD EPYC, Intel Xeon)."]}